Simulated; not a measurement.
{"material": "A monolayer of SnSe, of SnS's type, at +2% strain along y (with x held)", "series": ["A monolayer of SnSe: the strain along y (with x held) changes"], "method": "Plane-wave PAW DFT in VASP, with static nuclei and a dipole correction, for a free-standing layer. It's relaxed in r²SCAN+rVV10 at 500 eV and 10×10 k-points, and everything is relaxed again in each of r²SCAN, PBEsol and LDA. The strain is from each method's own relaxed lattice (positive is tensile), and is held. No larger cell was tried, so an antipolar or other form could lie lower. HSE06 gives single points on the r²SCAN+rVV10 structures, at 350 eV and 8×8 k-points. Levels are generalised Kohn–Sham ones, on the mesh and the lines of symmetry, or for HSE06 on its mesh and at the main method's edges and valleys. Spin–orbit coupling is left out unless it's named, and starts with spin were tried in r²SCAN+rVV10. The layer's type of structure is assumed, and it may never have been made in that form. The polar form is tested by shaking it and relaxing it again without symmetry, in one cell. A reversal is the same in every cell, on the polar form's lattice. Its path is a climbing-image elastic band without symmetry, by way of the lowest of several forms that lie midway between the polarities. Any other of those that lies under that band's top gets a band too, and the lowest top, to within 1%, is the barrier. It's tested for a lower way beside it, by its curvatures or, if it's a midway form, by a shake. HSE06's barrier is only the highest of its energies at the summits and wells of r²SCAN+rVV10's path, and not its own saddle's. Real layers switch by nuclei and moving walls, so the barrier gives no coercive field or Curie temperature. The FFT grids are set by hand, so that compared runs share them, and VASP warns wherever one is under its accurate size.", "definitions": "The layer has two puckered planes, in a rectangular cell of 4 atoms. Its polar shift is the metals' along x (armchair), against the chalcogens that they face across the layer. The polarisation is the dipole per area, from Berry phases on the straight way from no shift, and the effective charge is a metal's share of that dipole over the shift. The barrier is the top of the path over the polar form, with that form's lattice held.", "known_errors": ["Against measurements, r²SCAN+rVV10's mean absolute error, as a share of their mean, is 0.4% for lattice constants (16 values; 8% in changes between like cases, with 15 of 16 the right way; mark met); 21% for polar displacements in the types of NbOI₂ and CuInP₂S₆ (8 values, mostly too low; 33% in changes between like cases, with 5 of 5 the right way; mark missed); 5% for the metals' pairing in NbOI₂'s type (3 values, mostly too high; 16% in changes between like cases, with 3 of 3 the right way; mark met); and it's right on whether one cell is polar, antipolar or centred for 17 of 17 compounds (mark met). The marks are our own, and were set beforehand. Nearly all those measurements are of bulk crystals, and some at room temperature. They don't include the lattices of SnS, SnSe, GeS or GeSe, on which the methods differ far more.", "Polarisations and barriers weren't checked against measurements. In an early sample of these monolayers, r²SCAN+rVV10's barriers differ from the RPA's by 4.6% (4 cases, mostly above, and 8% at worst). A barrier depends steeply on the lattice. Repeats with other shakes and four times the search found no lower form, and moved the relaxed barriers by up to 0.2 meV a cell in SnS, GeSe and In₂Se₃, and 2.5 meV (0.9%) in CuInP₂S₆.", "In an early sample, Quantum ESPRESSO differs from VASP by 0.1% (2 cases, mostly below, and 0.8% at worst) in the polarisation, and 3.0% (2 cases, and 47% at worst) in the barrier. Each such percentage is the sum of the differences' sizes over the sum of the values'. A later case can differ by more than the sample's worst.", "Band edges and gaps weren't checked against measurements. These methods' gaps, HSE06's included, are usually under a free layer's quasiparticle gap."], "doubts": ["Some of these results are doubtful; see the notes after them."], "verdict": {"r²SCAN+rVV10": "The polar form is a local minimum.", "r²SCAN": "The polar form is a local minimum.", "PBEsol": "The polar form is unstable. When shaken it falls by 3.2 meV a cell, to a form whose shift is 0.00 Å along x and 0.16 Å along y. So no barrier is given.", "LDA": "The polar form is unstable. When shaken it falls by 2.7 meV a cell, to a form whose shift is 0.00 Å along x and 0.15 Å along y. So no barrier is given.", "methods_agree_on_whether_it_has_a_stable_polar_form": "no"}, "form_relaxed_from_a_polar_start": {"r²SCAN+rVV10": {"lattice_A": [4.481, 4.259], "thickness_A": 2.89, "polar_shift_A": 0.38}, "r²SCAN": {"lattice_A": [4.609, 4.241], "thickness_A": 2.89, "polar_shift_A": 0.46}, "r²SCAN+rVV10_bonds_A": ["Sn: 1 Se at 2.69, 2 Se at 2.84, 2 Se at 3.38"], "tension_along_x_and_y_N_per_m": {"r²SCAN+rVV10": [0.37, 0.78], "r²SCAN": [0.33, 0.72]}, "polarisation_pC_per_m": {"r²SCAN+rVV10": 299.0, "r²SCAN": 338.0, "HSE06": 295.0}, "effective_charge_e": {"r²SCAN+rVV10": 4.7, "r²SCAN": 4.5, "HSE06": 4.6}, "gap_eV": {"r²SCAN+rVV10": 1.497, "r²SCAN": 1.637, "HSE06": 1.735}, "valence_and_conduction_edges_against_the_vacuum_above_eV": {"r²SCAN+rVV10": [-4.767, -3.27], "r²SCAN": [-4.851, -3.214], "HSE06": [-4.881, -3.146]}, "their_places": {"r²SCAN+rVV10": ["0.78 of the way from Γ to X", "0.80 of the way from Γ to X"], "HSE06": ["0.78 of the way from Γ to X", "0.80 of the way from Γ to X"]}}, "other_forms'_energies_on_that_lattice_meV_per_cell": {"with no polar shift": {"r²SCAN+rVV10": 83.68, "r²SCAN": 159.65, "HSE06": 73.58}, "with the shift turned along y": {"r²SCAN+rVV10": 61.11, "r²SCAN": 129.63}, "with the cell's two metals shifted opposite ways": {"r²SCAN+rVV10": 64.29, "r²SCAN": 86.28}, "relaxed from a start with the two planes slid opposite ways, and the metals close together between the chalcogens": {"r²SCAN+rVV10": 242.26, "r²SCAN": 190.09}}, "reversal_with_the_lattice_held": {"barrier_meV_per_cell": {"r²SCAN+rVV10": 61.11, "r²SCAN": 112.21, "HSE06": 55.84}, "methods_agree_that_the_top_is_above_the_polar_form": "yes", "route": {"r²SCAN+rVV10": "By the form with the shift turned along y, which is its top to within 0.5 meV.", "r²SCAN": "By the form with the cell's two metals shifted opposite ways, with a top on each side of that."}, "r²SCAN+rVV10_path": {"note": "The second half is the first one's image.", "distance_over_all_atoms_A": [0.0, 0.1, 0.19, 0.3, 0.42, 0.52], "energy_meV_per_cell": [0.0, 8.7, 27.9, 48.9, 60.4, 61.1], "polar_shift_A": [0.38, 0.32, 0.26, 0.17, 0.07, 0.0], "bonds_at_the_top_A": ["Sn: 1 Se at 2.67, 2 Se at 2.91, 2 Se at 3.29"], "largest_force_left_at_the_top_eV_per_A": 0.003}}, "r²SCAN+rVV10_structure_relaxed_from_a_polar_start": {"cell_A": [[4.4813, 0.0, 0.0], [0.0, 4.2593, 0.0], [0.0, 0.0, 17.0]], "fractional_positions": {"Sn": "0.0878 0.0000 0.5849; 0.5878 0.5000 0.4151", "Se": "0.5030 0.5000 0.5718; 0.0030 0.0000 0.4282"}}, "notes_on_the_results": {"doubts": ["In PBEsol and LDA the polar well is so shallow that twice as many k-points along each side change its depth by over a third. So no structure, polarisation, energies or bands are given in PBEsol and LDA."]}, "run_times": ["r²SCAN+rVV10 relaxation in VASP, 9 runs (4 atoms): 336 to 996 s each on 16 vCPUs (AMD EPYC, Intel Xeon).", "r²SCAN+rVV10 single point and bands in VASP (4 atoms): 142 s on 32 vCPUs (AMD EPYC).", "r²SCAN+rVV10 elastic band in VASP (4 atoms): 577 s on 32 vCPUs (AMD EPYC).", "r²SCAN+rVV10 Berry phases in VASP (4 atoms): 384 s on 32 vCPUs (AMD EPYC).", "r²SCAN relaxation in VASP, 8 runs (4 atoms): 269 to 739 s each on 16 vCPUs (AMD EPYC, Intel Xeon).", "r²SCAN single point and bands in VASP (4 atoms): 107 s on 32 vCPUs (Intel Xeon).", "r²SCAN elastic band in VASP, 2 runs (4 atoms): 720 to 1,804 s each on 32 vCPUs (AMD EPYC).", "r²SCAN Berry phases in VASP (4 atoms): 240 s on 32 vCPUs (AMD EPYC).", "PBEsol relaxation in VASP, 6 runs (4 atoms): 67 to 405 s each on 8 vCPUs (AMD EPYC, Intel Xeon).", "PBEsol single point and bands in VASP (4 atoms): 75 s on 16 vCPUs (AMD EPYC).", "PBEsol single point and bands with spin–orbit coupling in VASP (4 atoms): 272 s on 32 vCPUs (AMD EPYC).", "PBEsol relaxation in VASP (4 atoms): 603 s on 16 vCPUs (AMD EPYC).", "PBEsol Berry phases in VASP (4 atoms): 175 s on 16 vCPUs (Intel Xeon).", "PBEsol single points in VASP, 5 runs (4 atoms): 66 to 88 s each on 16 vCPUs (AMD EPYC, Intel Xeon).", "PBEsol single points in VASP (4 atoms): 378 s on 32 vCPUs (AMD EPYC).", "LDA relaxation in VASP, 6 runs (4 atoms): 84 to 370 s each on 8 vCPUs (AMD EPYC, Intel Xeon).", "LDA single point and bands in VASP (4 atoms): 64 s on 16 vCPUs (AMD EPYC).", "LDA relaxation in VASP (4 atoms): 577 s on 16 vCPUs (AMD EPYC).", "LDA Berry phases in VASP (4 atoms): 224 s on 16 vCPUs (AMD EPYC).", "LDA single points in VASP, 5 runs (4 atoms): 58 to 94 s each on 16 vCPUs (AMD EPYC, Intel Xeon).", "LDA single points in VASP (4 atoms): 56 s on 32 vCPUs (Intel Xeon).", "HSE06 single point in VASP, 3 runs (4 atoms): 821 to 1,408 s each on 32 vCPUs (AMD EPYC, Intel Xeon).", "r²SCAN+rVV10 single points with spin in VASP, 2 runs (4 atoms): 322 to 420 s each on 16 vCPUs (AMD EPYC, Intel Xeon).", "HSE06 Berry phases in VASP (4 atoms): 1,707 s on 16 vCPUs (AMD EPYC)."]}